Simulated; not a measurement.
{"formula": "LaBiAl2O6", "space_group": "Imm2", "property": "phonon spectrum", "method": {"name": "harmonic phonons by finite displacements in r²SCAN", "program": "The DFT code for the forces and phonopy 4.13 for the interpolation, with our own scripts for the force constants and sums", "known_error": "In our tests of r²SCAN on insulators without moments, the highest optical frequency at Γ, without any longitudinal shift, was typically 1.3% from the measured one (91 crystals) and the entropy at 298 K 1.2% (62), with nine in ten within about 6 and 4%, but one soft polar mode was 30% too low."}, "notes": ["The force constants are from frozen waves at 5 distinct wavevectors, on a superlattice that is at least 10 Å across.", "The LO–TO splitting is from Born charges and ε∞ found by perturbation theory with r²SCAN.", "The optical frequencies at Γ are without the shift of the longitudinal modes.", "The sums over the modes are given whether or not the crystal survives to each temperature, and leave out anharmonicity and thermal expansion.", "An instability between the calculated wavevectors could be missed, as could a weak one to a uniform strain.", "The Debye temperature is that of a Debye spectrum with the same mean frequency, and can lie far from the usual one, which rests on the sound waves.", "The dispersion's lines are in the reciprocal axes of the conventional cell, and run from Γ up to the wave that doubles the primitive cell. A point with * is interpolated, which is least sure for the lowest branches, and can make a real mode imaginary. At ζ = 0 the longitudinal modes have their shift for that direction.", "Wavevectors q are in the reciprocal axes of the conventional cell. After ≡ comes the shortest equivalent one.", "The vibrations are calculated without spin–orbit coupling, which can shift them with such heavy atoms.", "The remaining notes are on the crystal's structure and ground state.", "With spin–orbit coupling a gap in r²SCAN is usually too narrow, so it needn't be nearer the real one than the gap without."], "values": {"has_imaginary_modes": false, "highest_frequency_cm-1": 769, "optical_frequencies_at_gamma_cm-1": [46, 110, 115, 118, 142, 145, 147, 158, 221, 310, 353, 357, 400, 412, 414, 425, 428, 451, 462, 481, 498, 503, 507, 622, 645, 659, 764], "highest_longitudinal_frequency_at_gamma_cm-1": 769, "frequencies_at_zone_boundary_cm-1": {"q = (0, 0, 1) ≡ (0, 1, 0)": [41, 82, 88, 109, 128, 132, 172, 235, 247, 284, 312, 314, 355, 372, 373, 377, 379, 391, 405, 416, 460, 519, 531, 536, 601, 610, 630, 653, 678, 716], "q = (0, 1/2, 1/2)": [50, 88, 104, 112, 112, 127, 161, 200, 216, 224, 240, 283, 340, 361, 379, 399, 403, 414, 442, 448, 455, 465, 548, 553, 567, 573, 576, 603, 733, 755], "q = (1/2, 0, 1/2)": [68, 86, 86, 96, 113, 134, 191, 227, 235, 295, 308, 324, 348, 358, 360, 375, 379, 385, 406, 419, 458, 521, 525, 538, 596, 610, 627, 658, 664, 727], "q = (1/2, 1/2, 0)": [78, 81, 94, 105, 122, 138, 178, 196, 197, 212, 275, 310, 349, 352, 385, 386, 405, 418, 447, 456, 461, 467, 546, 556, 556, 564, 584, 598, 732, 753]}, "dispersion_cm-1": {"(ζ, 0, 0)": {"ζ = 0": [0, 0, 0, 73, 110, 118, 119, 142, 145, 158, 221, 253, 311, 353, 357, 412, 414, 425, 428, 450, 462, 481, 498, 503, 507, 572, 645, 659, 696, 764], "ζ = 1/2*": [65, 78, 81, 113, 128, 144, 192, 218, 225, 237, 256, 291, 325, 360, 364, 393, 414, 421, 439, 457, 467, 469, 514, 556, 557, 566, 594, 655, 708, 744], "ζ = 1": [41, 82, 88, 109, 128, 132, 172, 235, 247, 284, 312, 314, 355, 372, 373, 377, 379, 391, 405, 416, 460, 519, 531, 536, 601, 610, 630, 653, 678, 716]}, "(0, ζ, 0)": {"ζ = 0": [0, 0, 0, 46, 115, 116, 118, 142, 145, 147, 221, 260, 310, 353, 357, 400, 414, 423, 428, 451, 461, 481, 498, 503, 507, 586, 622, 645, 724, 769], "ζ = 1/2*": [43, 76, 97, 107, 126, 136, 139, 167, 187, 215, 256, 317, 319, 352, 354, 404, 410, 419, 419, 431, 452, 498, 505, 520, 545, 600, 616, 641, 705, 759], "ζ = 1": [41, 82, 88, 109, 128, 132, 172, 235, 247, 284, 312, 314, 355, 372, 373, 377, 379, 391, 405, 416, 460, 519, 531, 536, 601, 610, 630, 653, 678, 716]}, "(0, 0, ζ)": {"ζ = 0": [0, 0, 0, 46, 110, 115, 126, 145, 147, 158, 167, 273, 310, 353, 358, 400, 412, 425, 428, 451, 462, 481, 498, 503, 507, 601, 622, 659, 698, 764], "ζ = 1/2*": [49, 79, 98, 101, 127, 133, 161, 227, 237, 239, 248, 277, 310, 346, 367, 409, 412, 424, 433, 447, 456, 463, 520, 551, 571, 573, 594, 651, 707, 749], "ζ = 1": [41, 82, 88, 109, 128, 132, 172, 235, 247, 284, 312, 314, 355, 372, 373, 377, 379, 391, 405, 416, 460, 519, 531, 536, 601, 610, 630, 653, 678, 716]}}, "density_of_states": {"bin_width_cm-1": 40, "percent_of_modes": [0, 5, 10, 6, 5, 5, 5, 6, 5, 6, 11, 7, 4, 5, 7, 5, 1, 3, 3, 0]}, "mean_frequency_cm-1": 366, "mean_frequency_by_element_cm-1": {"La": 131, "Bi": 100, "Al": 418, "O": 432}, "debye_temperature_of_the_mean_frequency_K": 702, "widest_gap_cm-1": 0, "zero_point_energy_meV_per_atom": 68.0, "vibrational_free_energy_meV_per_atom": {"50 K": 68, "100 K": 66, "200 K": 57, "298 K": 41, "600 K": -44, "1000 K": -213}, "vibrational_entropy_J_per_K_mol_atoms": {"50 K": 1.5, "100 K": 5.0, "200 K": 12.5, "298 K": 19.2, "600 K": 34.1, "1000 K": 46.2}, "isochoric_heat_capacity_J_per_K_mol_atoms": {"50 K": 3.1, "100 K": 7.3, "200 K": 14.7, "298 K": 18.8, "600 K": 23.1, "1000 K": 24.2}, "isochoric_specific_heat_at_298_K_J_per_g_K": 0.378, "mean_on_site_force_constant_N_per_m": {"La": 184, "Bi": 189, "Al": 303, "O": 203}, "rms_displacement_along_one_axis_at_298_K_Å": {"La": 0.07, "Bi": 0.078, "Al": 0.061, "O": 0.079}, "rms_displacement_along_one_axis_at_0_K_Å": {"La": 0.033, "Bi": 0.031, "Al": 0.042, "O": 0.055}, "rms_displacement_by_axis_at_298_K_Å": {"La": {"a": 0.071, "b": 0.068, "c": 0.072}, "Bi": {"a": 0.093, "b": 0.067, "c": 0.07}, "Al": {"a": 0.06, "b": 0.058, "c": 0.064}, "O": {"a": 0.081, "b": 0.076, "c": 0.079}}}, "structure": {"cell": {"a": 5.377, "b": 7.542, "c": 5.423}, "sites": [["La", "2a", 0, 0, 0], ["Bi", "2b", 0, 0.5, 0.0525], ["Al", "4d", 0, 0.2464, 0.4907], ["O", "2a", 0, 0, 0.4446], ["O", "2b", 0, 0.5, 0.4931], ["O", "8e", 0.2455, 0.273, 0.2273]], "relaxed_in": "r²SCAN", "starting_structure": "a calculated one, made by putting other elements into a structure from the Materials Project or the Crystallography Open Database and relaxing it with the learned potential PET-OMat"}, "ground_state": {"method": "r²SCAN", "program": "dft", "energy_above_hull_meV_per_atom": 34, "magnetic_order": "none"}, "notes_on_the_results": {"notes": ["The zone's boundary is listed only where a wave doubles the cell. The softest mode there has 89% of its kinetic energy on Bi, and moves the atoms mostly along a. Bi moves furthest.", "The spectrum has no gap wider than 6 cm⁻¹.", "The remaining notes are on the crystal's structure and ground state.", "The crystal's relaxation began in space group Cm with 10 atoms in the primitive cell, and ended within 0.03 Å of the higher symmetry of space group Imm2.", "Without spin–orbit coupling, a wide gap in r²SCAN of an oxide of Bi is typically within about 10% of the measured edge of absorption."]}, "run_times": {"this_property": ["r²SCAN single point, 78 runs: from 12 s (10 atoms, 128 k-points) to 39 s (20 atoms, 64 k-points) on 4 vCPUs (AMD EPYC), summing to 38 min.", "r²SCAN DFPT permittivity and Born charges with their ground state (10 atoms, 75 k-points, further k-points of its own for the field's response): 16 s on 16 vCPUs (AMD EPYC).", "phonopy, phonon spectrum and thermal properties from given force constants (10 atoms): 7 s on 4 vCPUs (AMD EPYC).", "phonopy, phonon density of states from given force constants (10 atoms): 4 s on 4 vCPUs (AMD EPYC).", "phonopy, phonon dispersion from given force constants (10 atoms): 2 s on 4 vCPUs (AMD EPYC).", "Together these used 2.6 vCPU-hours."]}}